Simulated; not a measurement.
{"formula": "HgAsP", "space_group": "R3m", "property": "infrared spectrum", "method": {"name": "r²SCAN+rVV10, from the harmonic vibrations at Γ and the Born charges, with the response to a field in r²SCAN", "program": "dft", "known_error": "In our tests of r²SCAN on 200 measured infrared and Raman lines of 41 crystals, half of the frequencies were within 1.6% and nine in ten within 7%, soft ones worst, but no intensity was compared with a measurement."}, "notes": ["By symmetry, the optical modes are 2A1 + 2E, seen in both Raman and infrared spectra.", "Only a few kinds of bond are examined in naming a mode's motion, so it may also stretch others.", "The lines are at their harmonic, transverse frequencies. Stability away from Γ wasn't calculated. Intensities are areas, averaged over directions and for a mole of the formula as it's written. A relative one has the largest as 100. Brackets give the direction of the field that is absorbed. Only the main shares of the kinetic energy are given.", "The values leave out spin–orbit coupling.", "The remaining notes are on the crystal's structure and ground state.", "Without spin–orbit coupling, a narrow gap in r²SCAN+rVV10 of a compound of Sb, Te, Hg or Tl can be too wide as well as too narrow."], "values": {"infrared_active_lines": 4, "strongest_line_cm-1": 339, "its_intensity_km_per_mol": 11.8, "total_intensity_km_per_mol": 14.7, "highest_polar_longitudinal_frequency_cm-1": 428, "lines": [{"frequency_cm-1": 23, "symmetry": "E (⊥ c)", "relative_intensity": 7, "raman_active": true, "kinetic_energy": "As 46%, Hg 35%, P 19%"}, {"frequency_cm-1": 54, "symmetry": "A1 (∥ c)", "relative_intensity": 0, "raman_active": true, "kinetic_energy": "As 47%, Hg 35%, P 19%"}, {"frequency_cm-1": 339, "symmetry": "E (⊥ c)", "relative_intensity": 100, "raman_active": true, "kinetic_energy": "P 71%, As 29%", "motion": "stretches As–P"}, {"frequency_cm-1": 428, "symmetry": "A1 (∥ c)", "relative_intensity": 17, "raman_active": true, "kinetic_energy": "P 71%, As 29%", "motion": "stretches As–P"}]}, "structure": {"cell": {"a": 3.414, "c": 22.035}, "sites": [["Hg", "3a", 0, 0, 0], ["As", "3a", 0, 0, 0.4755], ["P", "3a", 0, 0, 0.2016]], "relaxed_in": "r²SCAN+rVV10", "starting_structure": "a calculated one from the Alexandria database"}, "ground_state": {"method": "r²SCAN+rVV10", "program": "dft", "energy_above_hull_meV_per_atom": 62, "magnetic_order": "none"}, "notes_on_the_results": {"notes": ["The Born charges, as means over directions and each element's atoms, are 0.09 for Hg, 0.25 for As and −0.34 for P."]}, "run_times": {"this_property": ["r²SCAN+rVV10 finite-difference Γ-point phonons with their ground state (3 atoms, 432 k-points): 26 s on 16 vCPUs (Intel Xeon).", "r²SCAN DFPT permittivity and Born charges with their ground state (3 atoms, 432 k-points, 2,048-point k-mesh for the density and further k-points of its own for the field's response): 1.9 min on 4 vCPUs (AMD EPYC).", "Together these used 15 vCPU-minutes."]}}